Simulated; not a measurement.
{"formula": "NbPt5Zn", "space_group": "P4/mmm", "property": "optical response and colour of a metal", "method": {"name": "r²SCAN", "program": "dft", "known_error": "In our tests on 21 metals, its reflectance near 633 nm missed the measured one by 4 percentage points in the median, but by 19 to 28 in copper, TiN and AuAl₂, and in an earlier test by 38 in VN."}, "notes": ["The spectrum is that of independent particles, without local fields or spin–orbit coupling. The free electrons' damping isn't calculated, but taken as 0.1 eV. The transitions between bands are smeared by 0.1 eV, and their lifetimes, which would smooth peaks and dips, are left out.", "A reflectance is a flat surface's at normal incidence, and the colour is that of its mirror reflection in daylight. They and ε are means over polarisations. The film is free-standing and has that mean ε, and the sunlight is AM1.5G. The sphere is far smaller than the wavelength, and a value for a range is a mean over photon energy.", "The lowest plasmon is taken as the first energy at which ε₁ rises through zero with an ε₂ under 2, or under 5 if that zero is sharp."], "structure": {"cell": {"a": 3.972, "c": 7.069}, "sites": [["Nb", "1a", 0, 0, 0], ["Pt", "1c", 0.5, 0.5, 0], ["Pt", "4i", 0, 0.5, 0.2723], ["Zn", "1d", 0.5, 0.5, 0.5]], "relaxed_in": "r²SCAN", "starting_structure": "a calculated one from the Alexandria database"}, "values": {"unscreened_plasma_energy_of_free_electrons_eV": 3.93, "least_unscreened_plasma_energy_over_polarisations_eV": 2.58, "polarisation_of_plasmon_and_onset": "across c", "lowest_plasmon_eV": null, "interband_onset_eV": null, "reflectance_percent": {"450 nm": 66, "550 nm": 61, "633 nm": 57, "650 nm": 57}, "permittivity_at_633_nm": {"ε1": 22, "ε2": 34}, "interband_ε2": {"0.5 eV": 5.4, "0.75 eV": 10, "1 eV": 21, "1.25 eV": 32, "1.5 eV": 31, "2 eV": 35, "3 eV": 32, "5 eV": 7.3}, "colour_CIELAB": {"L*": 82, "a*": -2, "b*": -5, "C*": 5}, "sunlight_absorbed_by_an_opaque_piece_percent": 41, "daylight_through_a_10_nm_film_percent": 9, "width_of_hyperbolic_range_eV": 0.16, "absorption_of_a_small_sphere_in_water_um2_per_um3": {"400 to 700 nm": 6.1, "700 to 1350 nm": 2.4}, "mean_interband_ε2_from_800_to_2500_nm": 21}, "ground_state": {"method": "r²SCAN", "program": "dft", "energy_above_hull_meV_per_atom": 57, "magnetic_order": "none"}, "notes_on_the_results": {"notes": ["The free electrons' plasma energy is 3.93 eV (4.5 across c and 2.6 along c). The plasmon is given for light polarised across c, where the crystal conducts best. That polarisation's ε₁ first rises through zero at 0.69 eV, but with an ε₂ of 10 that is too damped to count as a plasmon. That polarisation has no plasmon up to 24 eV.", "Up to 8 eV, the mean ε₂ of the transitions between bands has a local peak of 44 at 2.5 eV. For light polarised across c, the ε₂ of the transitions between bands is already over 1 at 0.3 eV, the lowest energy that is looked at, so no onset is given.", "At 633 nm, depending on the polarisation, it reflects 55% across c and 62% along c, a contrast of 7 points.", "Between 0.5 and 5 eV, a small sphere of it in water absorbs with its most prominent peak at 0.67 eV, where its cross-section for each volume is 4.7 μm² per μm³ and ε is −2.7 + 11i for the polarisation that absorbs most. By 5 eV that cross-section has risen further, to 74. The sphere's plasmon needs ε₁ near −3.5 and a small ε₂.", "From 0.45 eV to 0.61 eV the crystal is hyperbolic: ε₁ is negative for one polarisation and positive for another, and in both larger in size than ε₂. The loss matters least at 0.50 eV, where ε is −40 + 21i across c and 20 + 11i along c. Its lower end is set by the positive ε₁, and just beyond it ε is 11 + 12i along c. Its upper end is set by the negative ε₁, and just beyond it ε is −12 + 12i across c."]}, "run_times": {"this_property": ["r²SCAN single point with independent-particle optics (7 atoms, 512 k-points, 123 bands, k·p interpolation between the k-points): 75 s on 4 vCPUs (AMD EPYC)."]}}